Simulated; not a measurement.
{"formula": "RbLiNbF6", "space_group": "P-31c", "property": "effective masses", "method": {"name": "r²SCAN without spin–orbit coupling or phonons, as the bare bands' conductivity masses, averaged over each edge's carriers at 300 K", "program": "The DFT code and BoltzTraP2 26.3.1"}, "notes": ["A carrier's mass is the harmonic mean over directions.", "The distance to the next band is the least at one k-point, among the states within 0.1 eV of the edge.", "A density-of-states mass is that of one band with both spins which would hold as many carriers.", "The moments are held in their order, which a real crystal may have lost at 300 K. Another order, even of nearly the same energy, can halve or double a heavy mass.", "Values are capped at 50 mₑ. A heavier mass is only rough, and the interpolation's noise can make it far too light.", "Coordinates of k are in the reciprocal axes of the conventional cell.", "The remaining notes are on the crystal's structure and ground state.", "r²SCAN can choose the wrong magnetic order, or give one to a crystal that really has none."], "caution": "Some of these results are doubtful; see the notes after them.", "values": {"electron_mass_mₑ": 47, "electron_masses_by_direction_mₑ": {"in the ab plane": 32, "along c": "over 50"}, "electron_density_of_states_mass_mₑ": 23, "effective_density_of_conduction_states_at_300_K_per_cm3": 2.8e+21, "conduction_bottom_at": "near k = (0.33, 0.3, 0.27)", "distance_to_the_next_conduction_band_of_its_spin_eV": 0.0, "distance_to_the_conduction_bottom_of_the_other_spin_eV": 0.45, "hole_mass_mₑ": "over 50", "hole_masses_by_direction_mₑ": {"in the ab plane": "over 50", "along c": "over 50"}, "hole_density_of_states_mass_mₑ": 28, "effective_density_of_valence_states_at_300_K_per_cm3": 3.8e+21, "valence_top_at": "M", "distance_to_the_next_valence_band_of_its_spin_eV": 0.0, "distance_to_the_valence_top_of_the_other_spin_eV": "over 3"}, "structure": {"cell": {"a": 5.407, "c": 12.017}, "sites": [["Rb", "2b", 0, 0, 0], ["Li", "2c", "1/3", "2/3", 0.25], ["Nb", "2d", "2/3", "1/3", 0.25], ["F", "12i", 0.0047, 0.3792, 0.6613]], "relaxed_in": "r²SCAN", "starting_structure": "a calculated one from the Alexandria database"}, "ground_state": {"method": "r²SCAN", "program": "dft", "energy_above_hull_meV_per_atom": 43, "magnetic_order": "ferromagnetic", "kind_of_order_is_decided_in_this_method": false}, "notes_on_the_results": {"notes": ["Electrons, whose edge lies at a point near k = (0.33, 0.3, 0.27): 32.5 mₑ in the ab plane and 430 along c, with a harmonic mean of 46.9. Their density-of-states mass, that of one band with both spins which would hold as many carriers as all their valleys do, is 23.0 mₑ. Two bands of one spin meet at the edge, to within 5 meV. The other spin's edge lies about 0.45 eV higher.", "The valence band comes within 0.02 eV of its top at a point near k = (0.33, 0.3, 0.27) too.", "Holes, whose edge lies at M: 80 mₑ in the ab plane and 770 along c, with a harmonic mean of 110. Their band comes within 0.02 eV of that edge at a point near k = (0.33, 0.3, 0.27), where the gap counts as direct. Their density-of-states mass, that of one band with both spins which would hold as many carriers as all their valleys do, is 28.3 mₑ. At the edge's own wavevector, the next band of its spin lies 0.01 eV lower. Among the states within 0.1 eV of the edge, that vertical distance falls to zero. The other spin's edge lies about 5.51 eV lower.", "The gap of these bands, 0.89 eV, is well under HSE06's, 2.44, so their edges may be other states than the real ones, or have other shapes.", "The remaining notes are on the crystal's structure and ground state.", "The magnetic order is undecided, since the lowest states are too close to rank with confidence.", "Without a U, the gap in r²SCAN of a compound with moments on an open d shell can be several times too narrow."], "on_the_method": {"known_error": "We have no test on magnets or on bands as narrow as its electrons' and holes', whose masses depend strongly on the functional, and whose real carriers often hop as small polarons."}}, "run_times": {"this_property": ["r²SCAN single point with band energies, 5 runs (18 atoms, 147 k-points, spin-polarised): from 6 s (bands at 35 k-points) to 61 s (bands at 320 k-points) on 16 vCPUs, summing to 1.9 min.", "BoltzTraP2, band interpolation and Boltzmann transport (18 atoms, 8 bands, 35 irreducible k-points): 7 s on 4 vCPUs (AMD EPYC).", "Together these used 30 vCPU-minutes."]}}